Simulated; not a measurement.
{"formula": "Ir3Ga7", "space_group": "Im-3m", "property": "relaxed structure and formation energy", "method": {"name": "r²SCAN", "program": "dft", "known_error": "On alloys and other crystals with few anions or none in our tests, it missed measured formation enthalpies by 0.05 eV per atom and volumes by 1.5% on average. Its competing phases and elements may have used any of our builds. Put on one zero, their energies agreed within 0.13 meV per atom in nine of ten, but about one magnetic run in fifty ended in another state."}, "notes": ["A learned potential took the relaxation's first steps, and DFT finished it. No distortion of lower symmetry was looked for, except any that an order of spins or orbitals brings, so the crystal may be unstable against one.", "The values with spin–orbit coupling rest on a further run, with no atom moved. All the others leave it out.", "The hull is built from a list of measured and predicted phases of these elements, in the same method. Most of those were relaxed by a learned potential and then loosely by DFT, which in a few left the potential's cell as it was.", "In our tests the cohesive energies of 22 transition metals missed by 0.4 eV per atom on average, and a compound carries its elements' errors in proportion.", "The states at the Fermi level are averaged over about 0.1 eV.", "A label such as Ga1 counts that element's sites, in the structure's order.", "The formation energy is relative to fcc Ir and α-Ga.", "Our list of phases has no other structure of this formula, so none was compared."], "values": {"formation_energy_eV_per_atom": -0.387, "energy_above_hull_meV_per_atom": 88, "cohesive_energy_eV_per_atom": 4.51, "band_gap_eV": 0.0, "states_at_fermi_level_per_eV_per_atom": 0.32, "unenhanced_sommerfeld_coefficient_mJ_per_K2_per_mol_of_atoms": 0.76, "density_g_per_cm3": 10.49, "volume_Å3_per_atom": 16.85, "magnetic_order": "none", "formation_energy_with_spin_orbit_eV_per_atom": -0.378, "band_gap_with_spin_orbit_eV": 0.0, "states_at_fermi_level_with_spin_orbit_per_eV_per_atom": 0.36, "dimensions_of_bonding": 3, "is_polar": false, "nearest_neighbours_Å": {"Ir–Ga": 2.53}, "neighbours": {"Ir": "8 Ga (4 at 2.53 and 4 at 2.59 Å) and 1 Ir at 2.76 Å", "Ga1": "4 Ir at 2.59 Å and 4 Ga at 3.10 Å", "Ga2": "3 Ir at 2.53 Å and 4 Ga (3 at 2.72 and 1 at 2.88 Å)"}, "lowest_mixture_of_other_formulas": [{"formula": "Ir4Ga9", "space_group": "I4_1/acd", "share_of_atoms": 0.939, "formation_energy_eV_per_atom": -0.486, "structure_is_by_analogy": true}, {"formula": "Ir2Ga9", "space_group": "Pc", "share_of_atoms": 0.061, "formation_energy_eV_per_atom": -0.312, "structure_is_from": "the Materials Project"}], "energy_above_that_mixture_meV_per_atom": 88}, "structure": {"cell": {"a": 8.768}, "sites": [["Ir", "12e", 0.3423, 0, 0], ["Ga", "12d", 0.25, 0, 0.5], ["Ga", "16f", 0.1552, 0.1552, 0.1552]], "relaxed_in": "r²SCAN", "before_relaxation": {"source": "a calculated one from the Alexandria database", "space_group": "Im-3m", "cell": {"a": 8.847}, "sites": [["Ir", "12e", 0.3416, 0, 0], ["Ga", "12d", 0.25, 0, 0.5], ["Ga", "16f", 0.1569, 0.1569, 0.1569]]}}, "notes_on_the_results": {"notes": ["The relaxed crystal is itself among the listed phases, one from Alexandria.", "No lower state came from starting with parallel spins."]}, "run_times": {"relaxation_and_ground_state": ["The learned potential PET-MAD, first guess at the structure, which DFT may not use (20 atoms): 11 s on 4 vCPUs (Intel Xeon).", "r²SCAN single point, 5 runs (20 atoms): from 7 s (5×5×5 k-mesh, light settings) to 22 s (7×7×7 k-mesh) on 4 vCPUs, summing to 77 s.", "r²SCAN relaxation (20 atoms, 5×5×5 k-mesh, 4 steps): 12 s on 4 vCPUs (AMD EPYC 9R45).", "r²SCAN single point with band energies (20 atoms, 6×6×6 k-mesh, bands at 47 k-points): 35 s on 4 vCPUs (Intel Xeon 6975P-C).", "r²SCAN single point with density of states (20 atoms, 4×4×4 k-mesh, 8×8×8 k-mesh for the density of states): 13 s on 4 vCPUs (AMD EPYC).", "r²SCAN+SOC single point with density of states (20 atoms, 4×4×4 k-mesh, 8×8×8 k-mesh for the density of states): 18 s on 16 vCPUs (AMD EPYC).", "Together these used 15 vCPU-minutes."]}}